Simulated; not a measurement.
{"fragment": "CH3", "formula": "CH3", "covered_by": "(Cp)*, 4 in the cell, or 2.4 a nm²", "abbreviations": {"Cp": "cyclopentadienyl, C5H5"}, "face": "Mo(321)", "about": "Part of a network of reactions for the thermal atomic layer deposition of Mo on itself. The slab was cut from the crystal at rev-vdW-DF2's lattice (a = 3.149 Å), and is 8.2 Å thick, with its lowest 45% of atoms held. It has narrow (110) terraces, between close-packed steps. In rev-vdW-DF2's tests of this slab with Cl, CO and an adatom, a finer k-mesh than the energies' moved an energy of adsorption by up to 0.02 eV (0.9%), a wider cell (where the site was the same) by 0.010 eV (0.5%), and more held layers by 0.007 eV (0.4%), where the percentages are of those energies' mean size.", "method": "Plane-wave PAW DFT in our DFT code. rev-vdW-DF2 made the structures and vibrations, from starts that learned potentials proposed, and r²SCAN+rVV10, optB88-vdW and RPBE are single points on those structures. optB88-vdW is close kin to rev-vdW-DF2, so their agreement shows little. RPBE has no dispersion, so it binds large fragments too weakly, to the slab and to each other. A star marks what is adsorbed. Energies are electronic, with no zero-point energy unless they say so. PET-MAD ran with D3 dispersion. The slab is Mo99, with its lowest 45 atoms held, in a cell of 1.67 nm² by 25 Å, with a dipole correction. Its k-mesh is 2×2 shifted for structures and 2×2 shifted for energies, which are extrapolated from a Gaussian smearing of 0.2 eV. Each energy had a search for lower electronic states. rev-vdW-DF2's also tested for a magnet, and the other methods have spin only where it found one. In a bond or a structure the slab's atoms are marked (s) and the layer's (l), and z is from the slab's highest atom under the layer alone. Atoms count as bonded within 1.22 times the sum of their covalent radii plus 0.1 Å, and hollows of different stacking aren't told apart. Wavenumbers are with the slab held still, so by the reduced mass the stretch of a bond to one of its atoms is too low, by up to about half where that atom is much the lighter. The layer is held still too, so the stretch of a heavy atom's bond to one of its light atoms can be several times too low. The layer's copies are spectators, and whatever the equation names is added to them. Every structure has that same count, which stay whole on the slab but are arranged anew, and its energy is taken against the layer alone, as its own search arranged it, which needn't be the lowest way. What is added can squeeze the spectators into the rest of a small cell, which can cost more than on a wide face at this coverage. Only a metal atom that is added, bare or in a complex, may bond to spectators, and not if one of its ligands is their like. Any other bond to one counts as another species, and so as another step. Whether such a layer would form, or last at a process's temperature, isn't tested here.", "the_layer_alone_in_rev-vdW-DF2": {"copies_by_their_bonds": {"C to 1 Mo; C to 2 Mo (×4)": 2, "C to 1 Mo (×4); C to 2 Mo": 2}}, "known_errors": ["Against 9 binding energies of H, O and small molecules on Ru, Rh and Ir, derived from measurements, the mean absolute error was 0.33 eV (29% of the mean size) in rev-vdW-DF2, 0.49 (43%) in r²SCAN+rVV10, 0.33 (29%) in optB88-vdW and 0.29 (25%) in RPBE. In rev-vdW-DF2, all of them were too strong. RPBE's error is mostly that of NH₃ and two alkanes, which it binds too weakly or not at all. In rev-vdW-DF2, 7 differences between them of over 0.2 eV (0.61 on average) were 25% off, and 100% had the right sign. So rev-vdW-DF2 missed our pass mark (0.2 eV and 25%, with differences under 50% off and 85% right in sign). Trends between faces are barely tested. No measured case had a halogen, a precursor or a large ligand, or was on Mo or a compound.", "That check is of clean faces. Among spectators only two values were checked, water's binding among O on Ru and CO's barrier to burning among O on Rh (with 0.44 of a layer, against the measured 0.5), and the mean absolute error was 0.18 eV (20% of the mean size) in rev-vdW-DF2, 0.33 (37%) in r²SCAN+rVV10, 0.18 (21%) in optB88-vdW and 0.27 (30%) in RPBE. These are too few for a pass.", "A lower arrangement may exist. A fragment that is no step's reactant has seldom had such a start.", "Of 161 random states and tops on covered faces, a search twice as long from another seed found one lower by over 0.1 eV for 29 (18%), by 1.12 eV at most, and only a higher one for 25. It found one for 1 of the 2 that had none.", "In 14 random cases with no spin in the narrower cells, VASP's r²SCAN+rVV10 gave the saddles' heights over their two ends within 0.008 eV of this program's on average (1.0% of their mean size), and 0.04 eV at worst."], "search": "The learned potential PET-MAD relaxed 65 starts, and then 48 changes to the lowest. Some were set aside, as it bonded to a spectator (8 starts); a spectator broke up (1 start). Another learned potential relaxed the lowest again. DFT relaxed 4 of the proposed structures.", "reaction": "CH3(g) → CH3*", "its_energy_eV": {"covered": {"rev-vdW-DF2": -2.4, "r²SCAN+rVV10": -2.4, "optB88-vdW": -2.37, "RPBE": -1.68, "range": "0.72 eV, 33% of their mean size (0.03 eV without RPBE)", "signs": "agree"}, "clean": {"rev-vdW-DF2": -2.82, "r²SCAN+rVV10": -2.82, "optB88-vdW": -2.76, "RPBE": -2.34}}, "rise_from_the_clean_face_eV": {"rev-vdW-DF2": 0.42, "r²SCAN+rVV10": 0.43, "optB88-vdW": 0.39, "RPBE": 0.66, "range": "0.27 eV, 57% of their mean size (0.04 eV without RPBE)", "signs": "agree"}, "in_rev-vdW-DF2": {"bonded": "C to 2 Mo", "bonded_on_the_clean_face": "C to 2 Mo", "bonds_to_the_slab_Å": {"C1–Mo(s)": [2.29, 2.39]}, "own_bonds_Å": {"C1–H2": 1.1, "C1–H3": 1.12, "C1–H4": 1.1}, "bader_charge_e": -0.49, "bader_charges_e": {"C1": -0.47, "H2": -0.01, "H3": -0.02, "H4": 0.01}, "work_function_eV": {"the_layer_alone": 3.46, "with_it": 3.46}, "wavenumbers_cm-1": "113 160 261 387 416 572 1145 1349 1383 2817 2922 2973", "to_the_nearest_spectators_Å": ["H3–H(l) 2.37", "C1–H(l) 2.55", "H2–H(l) 3.47"], "structure_Å": "C1 0.00 0.00 1.74; H2 -0.49 0.85 2.23; H3 -0.58 -0.91 2.02; H4 0.97 -0.18 2.22; Mo(s) 1.23 0.63 -0.21; Mo(s) -1.06 -0.59 -0.21; H(l) -1.00 -3.23 1.74; H(l) 1.15 2.27 1.97; H(l) -3.82 1.21 1.29"}, "notes": ["Some of the clean face's values are from a cell of another width."], "run_times": ["a search for a fragment's layers with the learned potential PET-MAD (189 atoms): 6,942 s on 16 vCPUs (AMD EPYC).", "anneals by molecular dynamics, and relaxations with a learned potential, and not DFT (139 atoms): 116 s on one shared H100.", "relaxations with a learned potential, and not DFT, 2 runs (139 to 143 atoms): 2 s each on one shared H100.", "rev-vdW-DF2 relaxation of a slab in our DFT code, 8 runs (139 to 143 atoms): 289 to 945 s each on 16 vCPUs (AMD EPYC, Intel Xeon).", "rev-vdW-DF2 single point on a slab in our DFT code, with a search for lower electronic states, 4 runs (139 to 143 atoms): 64 to 718 s each on 16 vCPUs (AMD EPYC).", "a search for a fragment's poses with the learned potential PET-MAD (103 atoms): 204 s on 16 vCPUs (Intel Xeon).", "a search for a fragment's poses among spectators with the learned potential PET-MAD (143 atoms): 945 s on 16 vCPUs (Intel Xeon).", "r²SCAN+rVV10 single point on a slab in our DFT code, with a search for lower electronic states, 2 runs (139 to 143 atoms): 346 to 365 s each on 16 vCPUs (AMD EPYC).", "optB88-vdW single point on a slab in our DFT code, with a search for lower electronic states, 2 runs (139 to 143 atoms): 72 to 95 s each on 16 vCPUs (AMD EPYC, Intel Xeon).", "RPBE single point on a slab in our DFT code, with a search for lower electronic states, 2 runs (139 to 143 atoms): 49 to 71 s each on 16 vCPUs (AMD EPYC).", "rev-vdW-DF2 force constants of an adsorbate by finite differences in our DFT code (143 atoms): 917 s on 16 vCPUs (AMD EPYC)."]}